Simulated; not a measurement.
{"formula": "Ti3O5(OH)2", "space_group": "C2/m", "property": "relaxed structure and ground state", "method": {"name": "vdW-DF2", "program": "VASP 6.6.1", "in_general": "The crystal is relaxed with density functional theory in VASP, a plane-wave PAW code, using vdW-DF2, a nonlocal van der Waals functional, with spin. DFT starts from a learned potential's guess (PET-MAD or PET-OMat) where that lies near the starting structure, and from the starting structure too where the guess goes far. A few collinear magnetic orders are tried wherever a moment survives, and the relaxation keeps the starting symmetry unless such an order lowers it. All this is at 0 K, for perfectly ordered crystals, without zero-point energy, spin–orbit coupling or a Hubbard U. VASP gives the energies, forces and stresses, and our own optimiser moves the atoms and the cell, with the stress corrected for the finite cutoff."}, "structure": {"cell": {"a": 16.396, "b": 3.782, "c": 9.702, "beta": 98.59}, "sites": [["Ti", "4i", 0.1246, 0, 0.3494], ["Ti", "4i", 0.1739, 0, 0.0131], ["Ti", "4i", 0.2273, 0, 0.7134], ["O", "4i", 0.0164, 0, 0.3575], ["O", "4i", 0.0819, 0, 0.1168], ["O", "4i", 0.1345, 0, 0.8311], ["O", "4i", 0.1689, 0, 0.5444], ["O", "4i", 0.2407, 0, 0.2477], ["O", "4i", 0.2931, 0, 0.9559], ["O", "4i", 0.3445, 0, 0.6683], ["H", "4i", 0.0222, 0, 0.0997], ["H", "4i", 0.0393, 0, 0.6959]], "relaxed_in": "vdW-DF2", "starting_structure": "a calculated one from the Materials Project", "before_relaxation": {"space_group": "C2/m", "cell": {"a": 16.74, "b": 3.778, "c": 9.507, "beta": 100.28}, "sites": [["Ti", "4i", 0.1271, 0, 0.3397], ["Ti", "4i", 0.1771, 0, 0.007], ["Ti", "4i", 0.2311, 0, 0.7113], ["O", "4i", 0.0217, 0, 0.3448], ["O", "4i", 0.0868, 0, 0.1059], ["O", "4i", 0.1393, 0, 0.8204], ["O", "4i", 0.1746, 0, 0.5368], ["O", "4i", 0.2386, 0, 0.2476], ["O", "4i", 0.2925, 0, 0.9601], ["O", "4i", 0.3452, 0, 0.6755], ["H", "4i", 0.0282, 0, 0.0948], ["H", "4i", 0.037, 0, 0.6942]]}}, "values": {"volume_Å3_per_atom": 12.39, "density_g_per_cm3": 2.88, "formation_energy_eV_per_atom": -2.702, "band_gap_eV": 2.95, "least_direct_gap_eV": 3.01, "magnetic_order": "none"}, "notes_on_the_results": {"notes": ["Relaxed Ti₃O₅(OH)₂: space group C2/m, 24 atoms in the primitive cell, 12.39 Å³ per atom, 2.88 g/cm³", "Neighbours: Ti1 has 6 O (4 at 1.79 to 1.97 and 2 at 2.26 to 2.27 Å) [TiO₆ octahedron, uneven bonds, angles 74 to 106°]. Ti2 and Ti3 have 6 O (5 at 1.77 to 2.11 and 1 at 2.37 to 2.44 Å) [TiO₆ octahedron, uneven bonds, angles 74 to 109°]. O1 has 1 H at 0.98 Å and 1 Ti at 1.79 Å. O2 has 1 H at 0.97 Å and 2 Ti at 1.93 and 2.26 Å (Ti–O–Ti 112°). O3 has 2 Ti at 1.79 and 2.03 Å (111° apart). O4 has 2 Ti at 1.77 and 1.92 Å (170° apart). O5 has 4 Ti (2 at 1.98, 1 at 2.27 and 1 at 2.37 Å, the nearest two 145° apart). O6 has 4 Ti (2 at 1.98, 1 at 2.11 and 1 at 2.44 Å). O7 has 3 Ti (2 at 1.97 and 1 at 2.03 Å). H1 has 1 O at 0.97 Å, and faces 1 O at 2.50 Å (O–H···O 134°). H2 has 1 O at 0.98 Å, and faces 1 O at 1.88 Å (O–H···O 168°). The shortest Ti–Ti distance is 3.16 Å.", "The strongest bonds, judged by their lengths, form layers, and the shortest contact between those is O–H at 1.88 Å. Between atoms other than H it is O–O at 2.85 Å.", "DFT ends in this structure both from the starting structure and from a learned potential's guess.", "Formation energy: −2.702 eV per atom, from hcp Ti (space group P6_3/mmc), O₂ molecules and H₂ molecules.", "Magnetism: no moments survive from a start with parallel spins.", "Band gap (vdW-DF2): 2.95 eV, indirect, from a point near k = (0.9, 0.36, −0.06) to a point near k = (0.83, 0, 0.17). The least direct gap is 3.01 eV, at a point near k = (0.22, 0, 0.34). Here k is in the reciprocal axes of the conventional cell."]}, "run_times": {"this_calculation": ["VASP, vdW-DF2 single point, 2 runs (24 atoms, 25 k-points, spin-polarised, light settings): 1.7 to 1.8 min each on 32 vCPUs (Intel Xeon).", "The learned potential PET-OMat, finite-difference Hessian to precondition DFT's relaxation, 3 runs (24 atoms): 11 to 12 s each on 4 vCPUs, summing to 34 s.", "VASP, vdW-DF2 relaxation, 3 runs (24 atoms): from 5.9 min (15 k-points, 8 steps) to 11 min (81 k-points, 3 steps) on 32 vCPUs, summing to 26 min.", "VASP, vdW-DF2 single point with band energies (24 atoms, 36 k-points, bands at 115 k-points): 5.9 min on 32 vCPUs (Intel Xeon).", "Together these used 19 vCPU-hours."]}}